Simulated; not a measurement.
{"formula": "Na3AlF7", "space_group": "P-1", "property": "magnetic ordering temperature, exchange couplings and magnons", "method": {"name": "r²SCAN fit to collinear orders' energies, with a classical Monte Carlo", "program": "The DFT code and UppASD 6.0.2", "known_error": "Our tests had too few crystals with such spins to give its error."}, "notes": ["These values belong to the calculated collinear order, which may well not be the real one, and another order would have others.", "The couplings are from the energies of collinear orders, with the relaxed crystal held. 14 runs were made, in cells of up to 22 atoms. The k-meshes have 36 to 48 points.", "They are fitted to E = −Σ J e·e over pairs of unit vectors, so a positive J favours parallel spins. There are 7 couplings, out to 7.8 Å, which take in those of longer bonds. The fit has no separate term for one bond within that reach, at 7.82 Å, so its coupling is either missing or taken in by others. They have as many terms as there are energies, so nothing tests the fit.", "The Curie–Weiss temperature is much rougher than an ordering temperature, and can have the wrong sign where couplings compete.", "A coupling's neighbours are the number of such pairs that an atom of its first site has, on average.", "With the same couplings, quantum spins S would have mean-field and Curie–Weiss temperatures (S + 1)/S times as large as these classical ones.", "An element's sites are numbered as they come in the structure.", "The remaining notes are on the crystal's structure and ground state.", "Where the moments lie on non-metals, the gap in r²SCAN can be far narrower than a hybrid functional's.", "r²SCAN can choose the wrong magnetic order, or give one to a crystal that really has none."], "caution": "Some of these results are doubtful; see the notes after them.", "values": {"curie_temperature_K": null, "mean_field_temperature_K": 0.85, "curie_weiss_temperature_K": 0.85, "model_keeps_the_order": true, "magnon_bandwidth_meV": 0.87, "spin_wave_stiffness_meV_Å2": 0.65, "exchange_stiffness_pJ_per_m": 0.0, "mean_spins_with_what_they_induce_μB": {"F1": 1.0}, "chief_couplings": [{"pair": "F1–F1", "distance_Å": 5.32, "neighbours": 2, "J_meV": 0.01}, {"pair": "F1–F1", "distance_Å": 5.48, "neighbours": 2, "J_meV": 0.0}, {"pair": "F1–F1", "distance_Å": 5.57, "neighbours": 2, "J_meV": 0.1}, {"pair": "F1–F1", "distance_Å": 5.78, "neighbours": 2, "J_meV": 0.0}, {"pair": "F1–F1", "distance_Å": 5.83, "neighbours": 2, "J_meV": 0.0}, {"pair": "F1–F1", "distance_Å": 6.24, "neighbours": 2, "J_meV": 0.0}, {"pair": "F1–F1", "distance_Å": 7.8, "neighbours": 2, "J_meV": 0.0}]}, "structure": {"cell": {"a": 5.323, "b": 5.478, "c": 5.567, "alpha": 90.11, "beta": 115.91, "gamma": 114.7}, "sites": [["Na", "1a", 0, 0, 0], ["Na", "2i", 0.4712, 0.685, 0.2551], ["Al", "1g", 0, 0.5, 0.5], ["F", "1d", 0.5, 0, 0], ["F", "2i", 0.1326, 0.3185, 0.3545], ["F", "2i", 0.1428, 0.3801, 0.8141], ["F", "2i", 0.3883, 0.7957, 0.6231]], "relaxed_in": "r²SCAN", "starting_structure": "a calculated one from the Alexandria database"}, "ground_state": {"method": "r²SCAN", "program": "dft", "energy_above_hull_meV_per_atom": 57, "magnetic_order": "ferromagnetic", "kind_of_order_is_decided_in_this_method": false}, "notes_on_the_results": {"notes": ["No d or f shell in it has a moment of over 0.25 μB, so the model takes the atoms with the largest moments for its spins. Such moments needn't act as rigid spins, so its temperatures may be far off.", "All of one atom's couplings add up to: F1 +0.22 meV.", "In the model this order is stable against every small turn, so no spiral, canting or other order lies lower.", "In a classical Monte Carlo (UppASD) it orders at 0.35 K, against 0.85 K in mean field. In one direction the order has next to no stiffness, so the Monte Carlo's figure depends much on the shape of the sample that was simulated, and isn't given as a value.", "The magnons are from linear spin-wave theory without anisotropy. Their stiffness is the geometric mean of three principal values that run from 0.07 to 6.4 meV Å².", "The remaining notes are on the crystal's structure and ground state.", "The crystal's relaxation moved far from the starting structure.", "The crystal's relaxation began in space group P1 with 11 atoms in the primitive cell, and ended within 0.03 Å of the higher symmetry of space group P-1.", "The magnetic order is undecided, since the lowest states are too close to rank with confidence.", "The gap depends on the order: in r²SCAN and on the same k-points, another state, with opposed spins and no net moment, has a gap that is 0.05 eV wider."]}, "run_times": {"this_property": ["r²SCAN single point, 14 runs (22 atoms, spin-polarised): from 7 s to 22 s (both of those: 36 k-points) on 16 vCPUs, summing to 2.8 min.", "UppASD, classical Heisenberg Monte Carlo temperature scan with the model's ground state and spin waves (1 spin and 7 couplings per cell, supercells of some thousands of spins): 25 s on 16 vCPUs (AMD EPYC).", "Together these used 51 vCPU-minutes."]}}